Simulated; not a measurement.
{"formula": "Sc2CrFeSi2C", "space_group": "Cm", "property": "electric field gradients and quadrupole couplings", "method": {"name": "r²SCAN", "program": "dft", "known_error": "In our tests on 74 crystals, none a known magnet or with a U, 83 quadrupole couplings lay typically 10% from the measured ones, but small ones can be far off, and in four salts with nearly degenerate d orbitals Fe's Mössbauer splittings were mostly 1.6 to 3 times too large."}, "notes": ["The gradients are for atoms at rest. Vzz is the tensor's principal value of largest size. A coupling is the size of eQVzz/h, for the isotope's tabulated quadrupole moment Q (Stone, IAEA, INDC(NDS)-0833, 2021). A site's number counts its element's sites in the structure's order.", "The gradients are those of the magnetic state, whose order, uneven filling of the orbitals or slight distortion can give a site a gradient or an asymmetry that the structure's symmetry forbids. Where it makes a site's atoms differ, the largest is given. An NQR line leaves out the hyperfine field of that order, which would split it.", "The remaining notes are on the crystal's structure and ground state.", "r²SCAN puts the magnetic metals Cr, Fe and Co too low in energy beside many of their compounds, so one that has been made can seem unstable, most of all where that element is among its competing phases.", "r²SCAN can give a metal moments that are too large, or that the real one lacks, and can choose the wrong order."], "caution": "Some of these results are doubtful; see the notes after them.", "structure": {"cell": {"a": 10.272, "b": 3.617, "c": 6.591, "beta": 125.91}, "sites": [["Sc", "2a", 0, 0, 0], ["Sc", "2a", 0.1317, 0, 0.5715], ["Cr", "2a", 0.3628, 0, 0.2025], ["Fe", "2a", 0.7715, 0, 0.375], ["Si", "2a", 0.4211, 0, 0.6128], ["Si", "2a", 0.7037, 0, 0.9571], ["C", "2a", 0.5657, 0, 0.2867]], "relaxed_in": "r²SCAN", "starting_structure": "a calculated one from the Open Quantum Materials Database"}, "values": {"sites": {"Sc1": {"Vzz_1e21_V_per_m2": -0.89, "asymmetry": 0.63, "Vzz_axis": "along b", "isotope": "45Sc", "quadrupole_coupling_size_MHz": 4.73, "highest_NQR_line_MHz": 0.971}, "Sc2": {"Vzz_1e21_V_per_m2": 1.22, "asymmetry": 0.27, "Vzz_axis": "at 63° to its shortest bond (to C)", "isotope": "45Sc", "quadrupole_coupling_size_MHz": 6.47, "highest_NQR_line_MHz": 1.38}, "Cr": {"Vzz_1e21_V_per_m2": -3.42, "asymmetry": 0.23, "isotope": "53Cr", "quadrupole_coupling_size_MHz": 12.4, "highest_NQR_line_MHz": 6.26}, "Fe": {"Vzz_1e21_V_per_m2": -3.33, "asymmetry": 0.22}, "Si1": {"Vzz_1e21_V_per_m2": 2.53, "asymmetry": 0.36}, "Si2": {"Vzz_1e21_V_per_m2": 2.3, "asymmetry": 0.9}, "C": {"Vzz_1e21_V_per_m2": -2.74, "asymmetry": 0.5}}}, "ground_state": {"method": "r²SCAN", "program": "dft", "energy_above_hull_meV_per_atom": 17, "magnetic_order": "antiferromagnetic"}, "notes_on_the_results": {"notes": ["At Cr, Fe, Si1, Si2 and C, a coarser mesh of k-points may change the gradient by up to a quarter, or by 0.04 × 10²¹ V/m² where it is small.", "Where the asymmetry is near 1, Vzz's sign and axis say little."]}, "run_times": {"this_property": ["r²SCAN single point with electric field gradients, 2 runs (14 atoms, spin-polarised): 2.3 min (480 k-points) and 3.8 min (960 k-points) on 16 vCPUs (AMD EPYC)."]}}